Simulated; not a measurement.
{"formula": "Eu2BiInO7", "space_group": "Imma", "property": "refractive index and optical absorption", "method": {"name": "r²SCAN by independent particles, moved to HSE06's gap, without excitons, local fields, phonons or spin–orbit coupling", "program": "dft", "known_error": "We have no test on magnets, and in our tests on 54 other crystals with direct gaps over 1.2 eV, it missed the refractive index measured below the gap by 3% on average."}, "notes": ["Spin–orbit coupling, which is left out, splits a partly filled f shell, and may change the gap and this spectrum markedly.", "The onsets share the error of HSE06's gap. We have no test on trivalent europium, whose empty 4f level may set the gap, and in our tests on three chalcogenides of divalent europium, whose gaps start from 4f levels, HSE06 was 1 to 1.5 eV narrower than the measured gap.", "The remaining notes are on the crystal's structure and ground state.", "r²SCAN puts Eu's filled 4f levels too high, which narrows the gap of a compound of divalent Eu or closes it, and its volume can be 5% too small. It also binds trivalent Eu too weakly, by about 0.6 eV for each Eu atom beyond its usual error, in our test against measurement.", "Beside the open 4f shell of trivalent Ce, Eu or Yb, the gap in r²SCAN usually opens at the 4f levels, and was 4 to 8 times too narrow in our tests on five oxides.", "r²SCAN can choose the wrong magnetic order, or give one to a crystal that really has none."], "caution": "Some of these results are doubtful; see the notes after them.", "values": {"refractive_index_at_long_wavelengths": 2.14, "electronic_permittivity": 4.6, "refractive_index_at_589_nm": 2.28, "refractive_index_at_589_nm_by_polarisation": {"along a": 2.32, "along b": 2.24, "along c": 2.29}, "birefringence_at_long_wavelengths": 0.068, "birefringence_at_589_nm": 0.079, "abbe_number": null, "onset_of_direct_absorption_at_1_per_μm_eV": 2.4, "onset_above_band_gap_eV": 0.2, "onset_of_direct_absorption_at_10_per_μm_eV": 2.74, "direct_absorption_at_589_nm_per_μm": 0, "efficiency_of_an_ideal_solar_cell_0.5_μm_thick_by_direct_absorption_percent": 13.2}, "structure": {"cell": {"a": 7.465, "b": 7.682, "c": 10.662}, "sites": [["Eu", "4a", 0, 0, 0], ["Eu", "4c", 0.25, 0.25, 0.25], ["Bi", "4b", 0, 0, 0.5], ["In", "4d", 0.25, 0.25, 0.75], ["O", "4e", 0, 0.25, 0.1282], ["O", "4e", 0, 0.25, 0.4166], ["O", "4e", 0, 0.25, 0.85], ["O", "16j", 0.21, 0.029, 0.6262]], "relaxed_in": "r²SCAN", "starting_structure": "a guess, made by putting other elements into another crystal's structure, and relaxing or resizing it with learned potentials"}, "ground_state": {"method": "r²SCAN", "program": "dft", "energy_above_hull_meV_per_atom": 0, "magnetic_order": "ferromagnetic"}, "notes_on_the_results": {"notes": ["Every transition is moved up by 1.94 eV, which makes the least direct gap 2.20 eV, as in HSE06. That is also its band gap.", "The transition across r²SCAN's least direct gap, at Γ, is forbidden or nearly so: its Kane energy 2|p|²/m is under 0.01 eV. The first transition at that point whose mean Kane energy is 1 eV or more lies 2.00 eV higher.", "The polarisations' onsets lie close together: their spread, from where one reaches 1 per μm to where all do, is 0.06 eV.", "Up to 9 eV, the mean ε₂, smoothed by 0.1 eV, has peaks of 1.4 at 2.8 eV and 3.2 at 4.9 eV.", "The mean index rises by 0.2016 from 656 to 486 nm, for an Abbe number of 6.4, which doesn't count, since the crystal absorbs at or near those wavelengths.", "Sunlight (AM1.5G) offers 10.6 mA/cm² above the band gap of 2.20 eV, of which a film 500 nm thick on a mirror, with no reflection at its front, absorbs 7.6. With only the radiative loss of a perfect absorber with that gap, a film's efficiency would be 13.2%. That is as uncertain as the absorption near the edge.", "The shift exceeds the gap that it corrects, so the strength of the absorption near the edge is uncertain. Where that absorption is strong, the index is uncertain too, even at long wavelengths. In a magnet one shift for all transitions is crude, and those within an ion's own shell, which colour many such crystals, are missing. With Bi, spin–orbit coupling could lower the edge by anything from almost nothing to about 1.2 eV, and no value from this spectrum is corrected for that. If p, d or f levels of Bi form a band edge, spin–orbit coupling mixes them, which can brighten a weak or forbidden transition, though not one that parity forbids. r²SCAN misplaces the f levels of Eu, so the transitions from or to them are unreliable.", "The remaining notes are on the crystal's structure and ground state.", "Its Eu has a moment of about 6 μB, which marks it as trivalent, or nearly so. The real trivalent ion has no moment in its ground state, since its orbital moment, which is left out here, cancels its spin. r²SCAN also puts its one empty majority-spin 4f level at or just above the Fermi level, which closes any real gap or makes it far too narrow."]}, "run_times": {"this_property": ["HSE06 single point with band energies (22 atoms, 3×3×3 k-mesh, bands at 5 k-points, spin-polarised): 75 s on 16 vCPUs (Intel Xeon).", "r²SCAN single point with independent-particle optics (22 atoms, 128 k-points, 230 bands, k·p interpolation between the k-points, spin-polarised): 2.1 min on 16 vCPUs (Intel Xeon).", "r²SCAN single point with independent-particle optics (22 atoms, 128 k-points, 1 k-point for the optics, 74 empty bands, spin-polarised): 62 s on 16 vCPUs (AMD EPYC).", "Together these used 70 vCPU-minutes."]}}